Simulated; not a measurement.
{"formula": "K2BaPa2O7", "space_group": "I4/mmm", "property": "relaxed structure and formation energy", "method": {"name": "r²SCAN", "program": "dft", "known_error": "On compounds of Pa to Cm in our tests, with or without rVV10, it missed over 50 measured formation enthalpies by 0.07 to 0.08 eV per atom and 147 volumes by 2.2% on average. Its competing phases and elements may have used any of our builds. Put on one zero, their energies agreed within 0.13 meV per atom in nine of ten, but about one magnetic run in fifty ended in another state."}, "notes": ["A learned potential took the relaxation's first steps, and DFT finished it. No distortion of lower symmetry was looked for, except any that an order of spins or orbitals brings, so the crystal may be unstable against one.", "The values with spin–orbit coupling rest on a further run, with no atom moved. All the others leave it out. With Pa to Cm we haven't tested the coupling's effect on the formation energy against measurement, and it can differ much between functionals and between programs.", "The hull is built from a list of measured and predicted phases of these elements, in the same method. Most of those were relaxed by a learned potential and then loosely by DFT, which in a few left the potential's cell as it was.", "In our tests the cohesive energies of Th to Cm missed by up to 1 eV per atom.", "A label such as O1 counts that element's sites, in the structure's order.", "The formation energy is relative to bcc K, bcc Ba, tetragonal Pa and O₂ molecules.", "Our list of phases has no other structure of this formula, so none was compared.", "Few compounds of Pa have been made, so a missing competing phase is likelier than usual.", "Protactinium has no stable isotope, so this crystal is radioactive.", "Where empty 5f levels set the gap, that in r²SCAN can be far narrower than a hybrid functional's, and we haven't tested it against measurement.", "With spin–orbit coupling a gap in r²SCAN is usually too narrow, so it needn't be nearer the real one than the gap without."], "structure": {"cell": {"a": 4.407, "c": 22.429}, "sites": [["K", "4e", 0, 0, 0.1946], ["Ba", "2a", 0, 0, 0], ["Pa", "4e", 0, 0, 0.4007], ["O", "2b", 0, 0, 0.5], ["O", "4e", 0, 0, 0.3111], ["O", "8g", 0, 0.5, 0.0884]], "relaxed_in": "r²SCAN", "before_relaxation": {"source": "a guess, made by putting other elements into another crystal's structure, and relaxing or resizing it with learned potentials", "space_group": "I4/mmm", "cell": {"a": 4.395, "c": 22.521}, "sites": [["K", "4e", 0, 0, 0.1952], ["Ba", "2a", 0, 0, 0], ["Pa", "4e", 0, 0, 0.4009], ["O", "2b", 0, 0, 0.5], ["O", "4e", 0, 0, 0.3115], ["O", "8g", 0, 0.5, 0.0878]]}}, "values": {"formation_energy_eV_per_atom": -3.295, "energy_above_hull_meV_per_atom": 0, "cohesive_energy_eV_per_atom": 6.33, "band_gap_eV": 3.52, "gap_is_direct": true, "least_direct_gap_eV": 3.52, "density_g_per_cm3": 6.02, "volume_Å3_per_atom": 18.15, "magnetic_order": "none", "formation_energy_with_spin_orbit_eV_per_atom": -3.311, "band_gap_with_spin_orbit_eV": 3.03, "least_direct_gap_with_spin_orbit_eV": 3.09, "dimensions_of_bonding": 3, "is_polar": false, "nearest_neighbours_Å": {"Pa–O": 2.01, "K–O": 2.61, "Ba–O": 2.96}, "neighbours": {"K": "9 O (1 at 2.61, 4 at 3.12 and 4 at 3.24 Å)", "Ba": "12 O (8 at 2.96 and 4 at 3.12 Å) [BaO₁₂ cuboctahedron]", "Pa": "6 O (1 at 2.01, 4 at 2.22 and 1 at 2.23 Å) [PaO₆ octahedron, uneven bonds, angles 84 to 96°]", "O1": "2 Pa at 2.23 Å (180° apart) and 4 Ba at 3.12 Å", "O2": "1 Pa at 2.01 Å and 5 K (1 at 2.61 and 4 at 3.12 Å)", "O3": "2 Pa at 2.22 Å (167° apart), 2 Ba at 2.96 Å and 2 K at 3.24 Å"}, "shortest_distances_of_other_pairs_Å": {"K–Pa": 3.78, "Ba–Pa": 3.83, "K–K": 3.99}, "lowest_mixture_of_other_formulas": [{"formula": "KBaPaO4", "space_group": "I4mm", "share_of_atoms": 0.583, "formation_energy_eV_per_atom": -3.24, "structure_is_from": "Alexandria"}, {"formula": "KPaO3", "space_group": "Pm-3m", "share_of_atoms": 0.417, "formation_energy_eV_per_atom": -3.368, "structure_is_from": "the Materials Project"}], "energy_above_that_mixture_meV_per_atom": -1}, "notes_on_the_results": {"notes": ["Through its 12 O, Ba shares faces with 4 Ba and 8 Pa, and corners with 4 Ba. Through its 6 O, Pa shares faces with 4 Ba, and corners with 5 Pa (Pa–O–Pa 167 to 180°). That count leaves out K.", "The relaxed crystal is itself among the listed phases, one built by analogy with a form of K₂BaNb₂O₇.", "No moments survive from a start with parallel spins.", "The band gap is direct, at Γ."]}, "run_times": {"relaxation_and_ground_state": ["The learned potential PET-MAD, first guess at the structure, which DFT may not use (12 atoms): 15 s on 4 vCPUs (Intel Xeon).", "r²SCAN single point, 3 runs (12 atoms): from 8 s (25 k-points) to 26 s (243 k-points) on 4 vCPUs (Intel Xeon), summing to 58 s.", "r²SCAN relaxation (12 atoms, 49 k-points, 7 steps): 19 s on 4 vCPUs (Intel Xeon).", "r²SCAN single point with band energies, 2 runs (12 atoms, 49 k-points): 12 s (bands at 7 k-points) and 21 s (bands at 46 k-points) on 4 vCPUs (Intel Xeon).", "r²SCAN+SOC single point with band energies (12 atoms, 25 k-points, bands at 8 k-points): 24 s on 4 vCPUs (Intel Xeon).", "r²SCAN+SOC single point with band energies (12 atoms, 25 k-points, with a search for the band edges over many further k-points): 16 s on 16 vCPUs (Intel Xeon).", "Together these used 14 vCPU-minutes."]}}